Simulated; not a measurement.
{"formula": "La2Hf2O7", "space_group": "Fd-3m", "property": "the electronic and static permittivities, Born charges and optical vibrations at Γ", "method": {"name": "the dielectric response, starting from the crystal as relaxed in HSEsol", "program": "our DFT code", "run_in": "HSEsol", "as_run": ["Our DFT code calculated the response to a field and the vibrations at Γ by perturbation theory in HSEsol, for the relaxed crystal. The force constants come from a coarser k-mesh than usual, and are corrected by the change that r²SCAN shows between the two."], "by_quantity": ["birefringence: HSEsol, of the electrons alone, at long wavelengths; in size", "refractive index: HSEsol, of the electrons alone, at long wavelengths"], "in_general": "Perturbation theory gives the electronic permittivity and, except in most magnets, the Born charges. Where it can't take the ground state's functional, another stands in. Harmonic vibrations give the ions' part. Against measurements, r²SCAN's electronic permittivity was typically 5% off (HSE06's 2%), at worst 31% high or 66% low, and the top frequency 3%. Across 120 crystals, r²SCAN's static permittivity was typically 4% off below 20, and 21% above. Our DFT code gives the electrons' response and force constants. A repeat uses VASP. Our own scripts take slopes where runs give only forces or Berry phases, impose symmetry and sum rules, find the modes, and apply Gonze and Lee's formulas."}, "notes": ["Our DFT code calculated the response to a field and the vibrations at Γ by perturbation theory in HSEsol, for the relaxed crystal. The force constants come from a coarser k-mesh than usual, and are corrected by the change that r²SCAN shows between the two."], "structure": {"origin_choice": 2, "cell": {"a": 10.682}, "sites": [["La", "16c", 0, 0, 0], ["Hf", "16d", 0.5, 0.5, 0.5], ["O", "8a", 0.125, 0.125, 0.125], ["O", "48f", 0.4191, 0.125, 0.125]], "relaxed_in": "HSEsol", "starting_structure": "a calculated one from the Materials Project"}, "values": {"electronic_permittivity": 4.11, "static_permittivity": 24.6, "refractive_index": 2.027, "birefringence": 0, "lowest_optical_vibration_at_Γ_in_cm⁻¹": 55, "highest_vibration_at_Γ_without_the_longitudinal_shift_in_cm⁻¹": 775, "highest_vibration_at_Γ_with_the_longitudinal_shift_in_cm⁻¹": 775}, "notes_on_the_results": {"notes": ["Electronic permittivity ε∞, with the ions held: 4.11. Well below the gap and above the vibrations, the mean gives a refractive index of 2.027.", "Born charges in e, as means over directions: La +4.08, Hf +5.35 (principal values +4.68, +5.69 and +5.69), O1 −2.80, O2 −2.68 (principal values −3.70, −2.41 and −1.94).", "Static permittivity, with the ions free and the cell held: 24.6. Of the 20.5 that the ions add to the mean, 8.58 comes from the vibration at 301 cm⁻¹ (kinetic energy 56% O, 32% Hf and 12% La), 5.58 from that at 171 cm⁻¹ (61% Hf, 28% O and 11% La) and 3.72 from that at 138 cm⁻¹ (85% La and 10% O). The lowest vibration that adds 0.1 or more is at 89 cm⁻¹ (49% Hf and 46% La), and adds 1.52. The polar vibrations' mean frequency, weighted by what each adds and taken over inverse squares, is 174 cm⁻¹.", "Optical vibrations at Γ, without the longitudinal shift, run from 55 to 775 cm⁻¹, and number 63. The lowest one's kinetic energy is 98% La, and the highest one's 100% O. With the field that a long polar wave brings, the polar vibrations reach 667 cm⁻¹ at most, so the highest frequency is still the 775 of one that isn't polar."]}, "run_times": {"this_calculation": ["Our DFT code, HSEsol DFPT Γ-point phonons with their ground state (22 atoms, 16 k-points): 17 min on 16 vCPUs (Intel Xeon).", "Our DFT code, r²SCAN DFPT Γ-point phonons with their ground state, 2 runs (22 atoms): 20 s (16 k-points) and 41 s (3×3×3 k-mesh) on 16 vCPUs.", "Our DFT code, HSEsol single point (22 atoms, 2×2×2 k-mesh): 25 s on 16 vCPUs (AMD EPYC).", "Our DFT code, HSEsol DFPT permittivity and Born charges with their ground state (22 atoms, 2×2×2 k-mesh, 4×4×4 k-mesh for the field's response in a reduced basis, 2×2×2 k-mesh for the exact exchange in that response): 15 min on 16 vCPUs (Intel Xeon).", "Together these used 9.0 vCPU-hours."]}}